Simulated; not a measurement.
{"formula": "Co2RuZnN", "space_group": "P4/mmm", "property": "Bader charges", "method": {"name": "r²SCAN, with Bader's analysis of the density", "program": "our DFT code", "known_error": "In our tests on over 100 crystals, our DFT code's and VASP's mean charges of an element differed by 0.01 e in the median, and by about 0.3 e at most, in perchlorates, where our DFT code's match a calculation with all the electrons."}, "notes": ["A Bader charge is not an oxidation state: in a salt it's usually smaller, and in an alloy it also counts how the atoms share the space.", "Our own script averages the atoms' charges, and gives any maximum of the density on a bond between two like atoms of a non-metal or metalloid to those atoms.", "Electrons between the atoms, as in an electride, count as an atom's unless the density has a maximum there.", "The remaining notes are on the crystal's structure and ground state.", "r²SCAN can give a metal moments that are too large, or that the real one lacks, and can choose the wrong order."], "values": {"mean_charges_e": {"Co": 0.43, "Ru": 0.11, "Zn": 0.32, "N": -1.3}, "mean_basin_volumes_Å3": {"Co": 10.7, "Ru": 14.9, "Zn": 11.8, "N": 7.5}}, "structure": {"cell": {"a": 3.743, "c": 3.96}, "sites": [["Co", "2e", 0, 0.5, 0.5], ["Ru", "1a", 0, 0, 0], ["Zn", "1c", 0.5, 0.5, 0], ["N", "1b", 0, 0, 0.5]], "relaxed_in": "r²SCAN", "starting_structure": "a calculated one from the Alexandria database"}, "ground_state": {"method": "r²SCAN", "program": "our DFT code", "energy_above_hull_meV_per_atom": 48, "magnetic_order": "antiferromagnetic"}, "run_times": {"this_property": ["Our DFT code, r²SCAN single point with Bader charges (10 atoms, 784 k-points, spin-polarised): 2.4 min on 4 vCPUs (Intel Xeon)."]}}